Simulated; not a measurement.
{"formula": "YOF", "space_group": "P4/nmm", "property": "surface energy and band edges", "of": {"face": "(1 0 0)", "termination": "half a plane of YOF, with YOF at 1.93 Å beneath it as cut"}, "method": {"name": "r²SCAN on a slab", "program": "dft"}, "notes": ["The cut leaves half of one plane on each side, and a face that ends in a whole plane can have very different values.", "The cut breaks 18.8 Y–F (2.95 Å) and 9.4 Y–O (2.22 Å) bonds per nm², for the two new faces together.", "The slab is bare and stoichiometric. A learned potential (PET-OMat) chose its cut and starting positions, from which r²SCAN relaxed it, with its middle held.", "The remaining notes are on the crystal's structure and ground state.", "A crystal with this formula and space group has been made, but this one began from another, predicted structure, and needn't have the same arrangement of atoms.", "The gap in r²SCAN is typically 20 to 30% too narrow, by our tests."], "caution": "Some of these results are doubtful; see the notes after them.", "values": {"surface_energy_J_per_m2": null, "ionisation_energy_eV": null, "electron_affinity_eV": null}, "structure": {"origin_choice": 2, "cell": {"a": 3.866, "c": 5.495}, "sites": [["Y", "2c", 0.25, 0.25, 0.1971], ["O", "2a", 0.75, 0.25, 0], ["F", "2c", 0.25, 0.25, 0.5988]], "relaxed_in": "r²SCAN", "starting_structure": "a guess, made by putting other elements into a known structure and scaling its cell", "slab": {"atoms": 72, "thickness_A": 23.2, "surface_cell": {"a": 3.87, "b": 10.99, "gamma": 90.0}}}, "ground_state": {"method": "r²SCAN", "program": "dft", "energy_above_hull_meV_per_atom": 114, "magnetic_order": "none"}, "notes_on_the_results": {"notes": ["More than 3.5 Å below the face, neighbouring atoms move 0.9 Å against each other as the slab relaxes, so it may no longer be a piece of this crystal. So its figures are unreliable, and none is given as a value.", "The remaining notes are on the crystal's structure and ground state.", "The crystal lies 114 meV per atom above another structure of this formula, a measured one (COD 2106385) in space group R-3m."], "on_the_method": {"known_error": "None applies, since it gives no value."}}, "run_times": {"this_property": ["The learned potential PET-OMat, first guess at the structure, which DFT may not use (6 atoms): 8 s on 4 vCPUs (AMD EPYC).", "The learned potential PET-OMat, screening and relaxations of candidate slabs, 4 runs (at most 128 atoms): from 97 s (1 face) to 5.0 min (12 faces) on 16 vCPUs (AMD EPYC), summing to 11 min.", "r²SCAN relaxation in a fixed cell, 7 runs (cell with vacuum): from 6 s (24 atoms, 25 k-points, 2 steps) to 79 s (72 atoms, 10 k-points, 16 steps) on 16 vCPUs (AMD EPYC), summing to 2.9 min.", "r²SCAN relaxation in a fixed cell (18 atoms, 25 k-points, cell with vacuum, 5 steps): 16 s on 4 vCPUs (AMD EPYC).", "r²SCAN single point, 11 runs: from 5 s (6 atoms, 180 k-points) to 32 s (30 atoms, 18 k-points, cell with vacuum) on 4 vCPUs (AMD EPYC), summing to 2.3 min.", "r²SCAN single point, 4 runs (cell with vacuum): from 13 s (42 atoms, 18 k-points) to 34 s (72 atoms, 12 k-points) on 16 vCPUs (AMD EPYC), summing to 80 s.", "r²SCAN single point with band energies, 4 runs (cell with vacuum): from 9 s (24 atoms, 36 k-points, bands at 23 k-points) to 76 s (72 atoms, 12 k-points, bands at 21 k-points) on 16 vCPUs (AMD EPYC), summing to 2.1 min.", "r²SCAN single point with band energies, 2 runs (6 atoms, bands at 1 k-point): 5 s (108 k-points) and 6 s (64 k-points) on 4 vCPUs (AMD EPYC).", "HSE06 single point with band energies (6 atoms, 64 k-points, bands at 1 k-point): 5 s on 16 vCPUs (AMD EPYC).", "HSE06 single point, 3 runs (cell with vacuum): from 13 s (18 atoms, 16 k-points) to 31 s (30 atoms, 8 k-points) on 16 vCPUs (AMD EPYC), summing to 63 s.", "Together these used 5.0 vCPU-hours.", "These runs were for 4 cuts of its faces together."]}}